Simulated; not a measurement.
{"series": "on several surfaces: phenol replaces a surface OH with OPh, releasing H₂O", "what_changes": "the surface", "about": "These values are gathered from the members' own records, and the series may have further members that aren't given here. A pair of members is compared in the methods that have both. The methods disagree on it if two put it in opposite orders, each by more than any stated margin, and it's otherwise too close to tell if one is within that margin. Signs are counted likewise. A percentage is null where the mean size is within the margin. Agreement between methods doesn't show that they're right.", "quantities": [{"quantity": "the barrier from the lowest earlier minimum on the surface to the saddle, in eV", "methods_and_checks": ["Plane-wave PAW DFT on slabs in the DFT code, with no zero-point terms. A learned potential proposed the structures, r²SCAN+rVV10 converged them, and any other method is a single point on those. This sort of step hasn't been checked against measurements. Where 17 of our saddles' energies from the gas were set against experiments, mostly for small molecules on silicon and metals, r²SCAN+rVV10 was off by 0.38 eV on average (70% of their mean size), and too low in 16. On the same structures the error was 0.30 eV (55%) in rev-vdW-DF2, 0.28 eV (51%) in RPBE. RPBE has no dispersion term, so can put a state that dispersion binds, as it does a large adsorbed molecule, far too high. The methods' agreement is therefore also counted without it."], "members": [{"member": "hydroxylated anatase TiO₂(001), with 4.7 terminal OH per nm²", "r²SCAN+rVV10": 0.49, "HSE06-D3(BJ)": 0.78, "rev-vdW-DF2": 0.61, "RPBE": 1.03}, {"member": "hydroxylated bixbyite In₂O₃(111), with 3.4 bridging OH per nm²", "note": "A path with no barrier was found."}, {"member": "hydroxylated hexagonal La₂O₃(0001), with 10.0 OH per nm²", "note": "Its own record lists a doubt. Its path starts with one bond already parted, for which no saddle was located.", "r²SCAN+rVV10": 0.03, "HSE06-D3(BJ)": 0.04, "rev-vdW-DF2": 0.05, "RPBE": 0.07, "ωB97M-V": 0.06}, {"member": "hydroxylated rutile SnO₂(110), with 4.7 terminal OH and 4.7 bridging OH per nm²", "r²SCAN+rVV10": 1.23, "HSE06-D3(BJ)": 1.31, "rev-vdW-DF2": 1.14, "RPBE": 1.44}, {"member": "hydroxylated wurtzite ZnO(0001), with 5.6 bridging OH per nm²", "note": "A path with no barrier was found."}, {"member": "hydroxylated β-Ga₂O₃(010), with 5.8 terminal OH and 5.8 bridging OH per nm²", "note": "Its own record lists a doubt. It counts from the gas bound at another site.", "r²SCAN+rVV10": 0.61, "HSE06-D3(BJ)": 0.59, "rev-vdW-DF2": 0.57, "RPBE": 0.62, "ωB97M-V": 0.7}], "agreement": {"margin": 0.03, "all methods but RPBE": {"on_each_member's_sign": {"agree": 3, "disagree": 0, "too_close_to_tell": 1}, "on_each_pair's_order": {"agree": 5, "disagree": 1}}, "all methods": {"on_each_member's_sign": {"agree": 3, "disagree": 0, "too_close_to_tell": 1}, "on_each_pair's_order": {"agree": 5, "disagree": 1}}, "HSE06-D3(BJ) against r²SCAN+rVV10": {"on_each_member's_sign": {"agree": 3, "disagree": 0, "too_close_to_tell": 1}, "on_each_pair's_order": {"agree": 5, "disagree": 1}, "mean_difference": 0.09, "mean_absolute_difference_as_percent_of_the_mean_size": 16.9, "mean_absolute_difference_in_changes_between_members_as_percent_of_their_mean_size": 26.9}, "rev-vdW-DF2 against r²SCAN+rVV10": {"on_each_member's_sign": {"agree": 3, "disagree": 0, "too_close_to_tell": 1}, "on_each_pair's_order": {"agree": 5, "disagree": 1}, "mean_difference": 0.0025, "mean_absolute_difference_as_percent_of_the_mean_size": 11.4, "mean_absolute_difference_in_changes_between_members_as_percent_of_their_mean_size": 18.5}, "ωB97M-V against r²SCAN+rVV10": {"on_each_member's_sign": {"agree": 1, "disagree": 0, "too_close_to_tell": 1}, "on_each_pair's_order": {"agree": 1, "disagree": 0}, "mean_difference": 0.06, "mean_absolute_difference_as_percent_of_the_mean_size": 18.7, "mean_absolute_difference_in_changes_between_members_as_percent_of_their_mean_size": 10.3}, "RPBE against r²SCAN+rVV10": {"on_each_member's_sign": {"agree": 3, "disagree": 0, "too_close_to_tell": 1}, "on_each_pair's_order": {"agree": 5, "disagree": 1}, "mean_difference": 0.2, "mean_absolute_difference_as_percent_of_the_mean_size": 33.9, "mean_absolute_difference_in_changes_between_members_as_percent_of_their_mean_size": 47.3}}}, {"quantity": "the largest rise on the whole way from the reactants to the products, any desorption included, in eV", "methods_and_checks": ["Plane-wave PAW DFT on slabs in the DFT code, with no zero-point terms. A learned potential proposed the structures, r²SCAN+rVV10 converged them, and any other method is a single point on those. This sort of step hasn't been checked against measurements. Where 17 of our saddles' energies from the gas were set against experiments, mostly for small molecules on silicon and metals, r²SCAN+rVV10 was off by 0.38 eV on average (70% of their mean size), and too low in 16. On the same structures the error was 0.30 eV (55%) in rev-vdW-DF2, 0.28 eV (51%) in RPBE. RPBE has no dispersion term, so can put a state that dispersion binds, as it does a large adsorbed molecule, far too high. The methods' agreement is therefore also counted without it."], "members": [{"member": "hydroxylated anatase TiO₂(001), with 4.7 terminal OH per nm²", "r²SCAN+rVV10": 0.66, "HSE06-D3(BJ)": 0.78, "rev-vdW-DF2": 0.61, "RPBE": 1.03}, {"member": "hydroxylated bixbyite In₂O₃(111), with 3.4 bridging OH per nm²", "note": "A path with no barrier was found. The rise from the adsorbed complex is unknown."}, {"member": "hydroxylated hexagonal La₂O₃(0001), with 10.0 OH per nm²", "note": "Its own record lists a doubt. Its path starts with one bond already parted, for which no saddle was located.", "r²SCAN+rVV10": 0.71, "HSE06-D3(BJ)": 0.68, "rev-vdW-DF2": 0.61, "RPBE": 0.07, "ωB97M-V": 0.57}, {"member": "hydroxylated rutile SnO₂(110), with 4.7 terminal OH and 4.7 bridging OH per nm²", "r²SCAN+rVV10": 1.23, "HSE06-D3(BJ)": 1.31, "rev-vdW-DF2": 1.14, "RPBE": 1.53}, {"member": "hydroxylated wurtzite ZnO(0001), with 5.6 bridging OH per nm²", "note": "A path with no barrier was found. The rise from the adsorbed complex is unknown."}, {"member": "hydroxylated β-Ga₂O₃(010), with 5.8 terminal OH and 5.8 bridging OH per nm²", "note": "Its own record lists a doubt. It counts from the gas bound at another site.", "r²SCAN+rVV10": 0.92, "HSE06-D3(BJ)": 0.77, "rev-vdW-DF2": 0.75, "RPBE": 0.71, "ωB97M-V": 0.88}], "agreement": {"margin": 0.03, "all methods but RPBE": {"on_each_member's_sign": {"agree": 4, "disagree": 0}, "on_each_pair's_order": {"agree": 4, "disagree": 1, "too_close_to_tell": 1}}, "all methods": {"on_each_member's_sign": {"agree": 4, "disagree": 0}, "on_each_pair's_order": {"agree": 4, "disagree": 2}}, "HSE06-D3(BJ) against r²SCAN+rVV10": {"on_each_member's_sign": {"agree": 4, "disagree": 0}, "on_each_pair's_order": {"agree": 4, "disagree": 1, "too_close_to_tell": 1}, "mean_difference": 0.005, "mean_absolute_difference_as_percent_of_the_mean_size": 10.8, "mean_absolute_difference_in_changes_between_members_as_percent_of_their_mean_size": 47.9}, "rev-vdW-DF2 against r²SCAN+rVV10": {"on_each_member's_sign": {"agree": 4, "disagree": 0}, "on_each_pair's_order": {"agree": 5, "disagree": 0, "too_close_to_tell": 1}, "mean_difference": -0.103, "mean_absolute_difference_as_percent_of_the_mean_size": 11.6, "mean_absolute_difference_in_changes_between_members_as_percent_of_their_mean_size": 19.3}, "ωB97M-V against r²SCAN+rVV10": {"on_each_member's_sign": {"agree": 2, "disagree": 0}, "on_each_pair's_order": {"agree": 1, "disagree": 0}, "mean_difference": -0.09, "mean_absolute_difference_as_percent_of_the_mean_size": 11.0, "mean_absolute_difference_in_changes_between_members_as_percent_of_their_mean_size": 47.6}, "RPBE against r²SCAN+rVV10": {"on_each_member's_sign": {"agree": 4, "disagree": 0}, "on_each_pair's_order": {"agree": 4, "disagree": 2}, "mean_difference": -0.045, "mean_absolute_difference_as_percent_of_the_mean_size": 43.2, "mean_absolute_difference_in_changes_between_members_as_percent_of_their_mean_size": 184.4}}}, {"quantity": "the saddle's energy from the gas, in eV", "methods_and_checks": ["Plane-wave PAW DFT on slabs in the DFT code, with no zero-point terms. A learned potential proposed the structures, r²SCAN+rVV10 converged them, and any other method is a single point on those. This sort of step hasn't been checked against measurements. Where 17 of our saddles' energies from the gas were set against experiments, mostly for small molecules on silicon and metals, r²SCAN+rVV10 was off by 0.38 eV on average (70% of their mean size), and too low in 16. On the same structures the error was 0.30 eV (55%) in rev-vdW-DF2, 0.28 eV (51%) in RPBE. RPBE has no dispersion term, so can put a state that dispersion binds, as it does a large adsorbed molecule, far too high. The methods' agreement is therefore also counted without it."], "members": [{"member": "hydroxylated anatase TiO₂(001), with 4.7 terminal OH per nm²", "r²SCAN+rVV10": -0.42, "HSE06-D3(BJ)": -0.26, "rev-vdW-DF2": -0.2, "RPBE": 1.02}, {"member": "hydroxylated bixbyite In₂O₃(111), with 3.4 bridging OH per nm²", "note": "A path with no barrier was found."}, {"member": "hydroxylated hexagonal La₂O₃(0001), with 10.0 OH per nm²", "note": "Its own record lists a doubt. Its path starts with one bond already parted, for which no saddle was located.", "r²SCAN+rVV10": -1.21, "HSE06-D3(BJ)": -1.35, "rev-vdW-DF2": -1.04, "RPBE": 0.0, "ωB97M-V": -1.01}, {"member": "hydroxylated rutile SnO₂(110), with 4.7 terminal OH and 4.7 bridging OH per nm²", "r²SCAN+rVV10": 0.35, "HSE06-D3(BJ)": 0.38, "rev-vdW-DF2": 0.37, "RPBE": 1.53}, {"member": "hydroxylated wurtzite ZnO(0001), with 5.6 bridging OH per nm²", "note": "A path with no barrier was found."}, {"member": "hydroxylated β-Ga₂O₃(010), with 5.8 terminal OH and 5.8 bridging OH per nm²", "note": "Its own record lists a doubt.", "r²SCAN+rVV10": -0.5, "HSE06-D3(BJ)": -0.45, "rev-vdW-DF2": -0.33, "RPBE": 0.71, "ωB97M-V": -0.43}], "agreement": {"margin": 0.03, "all methods but RPBE": {"on_each_member's_sign": {"agree": 4, "disagree": 0}, "on_each_pair's_order": {"agree": 6, "disagree": 0}}, "all methods": {"on_each_member's_sign": {"agree": 1, "disagree": 2, "too_close_to_tell": 1}, "on_each_pair's_order": {"agree": 6, "disagree": 0}}, "HSE06-D3(BJ) against r²SCAN+rVV10": {"on_each_member's_sign": {"agree": 4, "disagree": 0}, "on_each_pair's_order": {"agree": 6, "disagree": 0}, "mean_difference": 0.025, "mean_absolute_difference_as_percent_of_the_mean_size": 15.3, "mean_absolute_difference_in_changes_between_members_as_percent_of_their_mean_size": 19.3}, "rev-vdW-DF2 against r²SCAN+rVV10": {"on_each_member's_sign": {"agree": 4, "disagree": 0}, "on_each_pair's_order": {"agree": 6, "disagree": 0}, "mean_difference": 0.145, "mean_absolute_difference_as_percent_of_the_mean_size": 23.4, "mean_absolute_difference_in_changes_between_members_as_percent_of_their_mean_size": 12.6}, "ωB97M-V against r²SCAN+rVV10": {"on_each_member's_sign": {"agree": 2, "disagree": 0}, "on_each_pair's_order": {"agree": 1, "disagree": 0}, "mean_difference": 0.135, "mean_absolute_difference_as_percent_of_the_mean_size": 15.8, "mean_absolute_difference_in_changes_between_members_as_percent_of_their_mean_size": 18.3}, "RPBE against r²SCAN+rVV10": {"on_each_member's_sign": {"agree": 1, "disagree": 2, "too_close_to_tell": 1}, "on_each_pair's_order": {"agree": 6, "disagree": 0}, "mean_difference": 1.26, "mean_absolute_difference_as_percent_of_the_mean_size": 203.2, "mean_absolute_difference_in_changes_between_members_as_percent_of_their_mean_size": 16.4}}}, {"quantity": "the adsorption energy, in eV", "methods_and_checks": ["Plane-wave PAW DFT on slabs in the DFT code, with no zero-point terms. A learned potential proposed the structures, r²SCAN+rVV10 converged them, and any other method is a single point on those. This sort of step hasn't been checked against measurements. Where 17 of our saddles' energies from the gas were set against experiments, mostly for small molecules on silicon and metals, r²SCAN+rVV10 was off by 0.38 eV on average (70% of their mean size), and too low in 16. On the same structures the error was 0.30 eV (55%) in rev-vdW-DF2, 0.28 eV (51%) in RPBE. RPBE has no dispersion term, so can put a state that dispersion binds, as it does a large adsorbed molecule, far too high. The methods' agreement is therefore also counted without it."], "members": [{"member": "hydroxylated anatase TiO₂(001), with 4.7 terminal OH per nm²", "r²SCAN+rVV10": -0.9, "HSE06-D3(BJ)": -1.04, "rev-vdW-DF2": -0.81, "RPBE": -0.01}, {"member": "hydroxylated bixbyite In₂O₃(111), with 3.4 bridging OH per nm²", "note": "Its own record lists a doubt.", "r²SCAN+rVV10": -1.58, "HSE06-D3(BJ)": -1.59, "rev-vdW-DF2": -1.24, "RPBE": 0.14, "ωB97M-V": -1.56}, {"member": "hydroxylated rutile SnO₂(110), with 4.7 terminal OH and 4.7 bridging OH per nm²", "r²SCAN+rVV10": -0.88, "HSE06-D3(BJ)": -0.94, "rev-vdW-DF2": -0.77, "RPBE": 0.09}, {"member": "hydroxylated wurtzite ZnO(0001), with 5.6 bridging OH per nm²", "note": "Its own record lists a doubt. In its adsorbed state a bond of the surface's own has already changed.", "r²SCAN+rVV10": -1.05, "HSE06-D3(BJ)": -1.09, "rev-vdW-DF2": -0.88, "RPBE": 0.0, "ωB97M-V": -0.98}, {"member": "hydroxylated β-Ga₂O₃(010), with 5.8 terminal OH and 5.8 bridging OH per nm²", "note": "Its own record lists a doubt.", "r²SCAN+rVV10": -1.12, "HSE06-D3(BJ)": -1.03, "rev-vdW-DF2": -0.9, "RPBE": 0.09, "ωB97M-V": -1.13}], "agreement": {"margin": 0.03, "all methods but RPBE": {"on_each_member's_sign": {"agree": 5, "disagree": 0}, "on_each_pair's_order": {"agree": 7, "disagree": 1, "too_close_to_tell": 2}}, "all methods": {"on_each_member's_sign": {"agree": 0, "disagree": 3, "too_close_to_tell": 2}, "on_each_pair's_order": {"agree": 1, "disagree": 6, "too_close_to_tell": 3}}, "HSE06-D3(BJ) against r²SCAN+rVV10": {"on_each_member's_sign": {"agree": 5, "disagree": 0}, "on_each_pair's_order": {"agree": 7, "disagree": 1, "too_close_to_tell": 2}, "mean_difference": -0.032, "mean_absolute_difference_as_percent_of_the_mean_size": 6.1, "mean_absolute_difference_in_changes_between_members_as_percent_of_their_mean_size": 31.5}, "rev-vdW-DF2 against r²SCAN+rVV10": {"on_each_member's_sign": {"agree": 5, "disagree": 0}, "on_each_pair's_order": {"agree": 8, "disagree": 0, "too_close_to_tell": 2}, "mean_difference": 0.186, "mean_absolute_difference_as_percent_of_the_mean_size": 16.8, "mean_absolute_difference_in_changes_between_members_as_percent_of_their_mean_size": 37.7}, "ωB97M-V against r²SCAN+rVV10": {"on_each_member's_sign": {"agree": 3, "disagree": 0}, "on_each_pair's_order": {"agree": 3, "disagree": 0}, "mean_difference": 0.0267, "mean_absolute_difference_as_percent_of_the_mean_size": 2.7, "mean_absolute_difference_in_changes_between_members_as_percent_of_their_mean_size": 15.1}, "RPBE against r²SCAN+rVV10": {"on_each_member's_sign": {"agree": 0, "disagree": 3, "too_close_to_tell": 2}, "on_each_pair's_order": {"agree": 1, "disagree": 6, "too_close_to_tell": 3}, "mean_difference": 1.17, "mean_absolute_difference_as_percent_of_the_mean_size": 105.6, "mean_absolute_difference_in_changes_between_members_as_percent_of_their_mean_size": 117.3}}}, {"quantity": "the reaction energy, in eV", "methods_and_checks": ["Plane-wave PAW DFT on slabs in the DFT code, with no zero-point terms. A learned potential proposed the structures, r²SCAN+rVV10 converged them, and any other method is a single point on those. This sort of step hasn't been checked against measurements. Where 17 of our saddles' energies from the gas were set against experiments, mostly for small molecules on silicon and metals, r²SCAN+rVV10 was off by 0.38 eV on average (70% of their mean size), and too low in 16. On the same structures the error was 0.30 eV (55%) in rev-vdW-DF2, 0.28 eV (51%) in RPBE. RPBE has no dispersion term, so can put a state that dispersion binds, as it does a large adsorbed molecule, far too high. The methods' agreement is therefore also counted without it."], "members": [{"member": "hydroxylated anatase TiO₂(001), with 4.7 terminal OH per nm²", "r²SCAN+rVV10": -0.24, "HSE06-D3(BJ)": -0.29, "rev-vdW-DF2": -0.19, "RPBE": 0.39}, {"member": "hydroxylated bixbyite In₂O₃(111), with 3.4 bridging OH per nm²", "note": "Its own record lists a doubt. In RPBE another of its products lies lower.", "r²SCAN+rVV10": -0.78, "HSE06-D3(BJ)": -0.91, "rev-vdW-DF2": -0.51, "RPBE": 0.47, "ωB97M-V": -0.8}, {"member": "hydroxylated hexagonal La₂O₃(0001), with 10.0 OH per nm²", "note": "Its own record lists a doubt.", "r²SCAN+rVV10": -0.62, "HSE06-D3(BJ)": -0.79, "rev-vdW-DF2": -0.54, "RPBE": -0.11, "ωB97M-V": -0.65}, {"member": "hydroxylated rutile SnO₂(110), with 4.7 terminal OH and 4.7 bridging OH per nm²", "r²SCAN+rVV10": -0.04, "HSE06-D3(BJ)": -0.14, "rev-vdW-DF2": -0.01, "RPBE": 0.52}, {"member": "hydroxylated wurtzite ZnO(0001), with 5.6 bridging OH per nm²", "note": "Its own record lists a doubt.", "r²SCAN+rVV10": -0.55, "HSE06-D3(BJ)": -0.69, "rev-vdW-DF2": -0.45, "RPBE": 0.08, "ωB97M-V": -0.57}, {"member": "hydroxylated β-Ga₂O₃(010), with 5.8 terminal OH and 5.8 bridging OH per nm²", "note": "Its own record lists a doubt. In RPBE another of its products lies lower.", "r²SCAN+rVV10": -0.39, "HSE06-D3(BJ)": -0.43, "rev-vdW-DF2": -0.31, "RPBE": 0.29, "ωB97M-V": -0.46}], "agreement": {"margin": 0.03, "all methods but RPBE": {"on_each_member's_sign": {"agree": 5, "disagree": 0, "too_close_to_tell": 1}, "on_each_pair's_order": {"agree": 14, "disagree": 0, "too_close_to_tell": 1}}, "all methods": {"on_each_member's_sign": {"agree": 1, "disagree": 5}, "on_each_pair's_order": {"agree": 11, "disagree": 4}}, "HSE06-D3(BJ) against r²SCAN+rVV10": {"on_each_member's_sign": {"agree": 6, "disagree": 0}, "on_each_pair's_order": {"agree": 15, "disagree": 0}, "mean_difference": -0.105, "mean_absolute_difference_as_percent_of_the_mean_size": 24.0, "mean_absolute_difference_in_changes_between_members_as_percent_of_their_mean_size": 19.0}, "rev-vdW-DF2 against r²SCAN+rVV10": {"on_each_member's_sign": {"agree": 5, "disagree": 0, "too_close_to_tell": 1}, "on_each_pair's_order": {"agree": 14, "disagree": 0, "too_close_to_tell": 1}, "mean_difference": 0.102, "mean_absolute_difference_as_percent_of_the_mean_size": 23.3, "mean_absolute_difference_in_changes_between_members_as_percent_of_their_mean_size": 27.0}, "ωB97M-V against r²SCAN+rVV10": {"on_each_member's_sign": {"agree": 4, "disagree": 0}, "on_each_pair's_order": {"agree": 6, "disagree": 0}, "mean_difference": -0.035, "mean_absolute_difference_as_percent_of_the_mean_size": 6.0, "mean_absolute_difference_in_changes_between_members_as_percent_of_their_mean_size": 12.9}, "RPBE against r²SCAN+rVV10": {"on_each_member's_sign": {"agree": 1, "disagree": 5}, "on_each_pair's_order": {"agree": 11, "disagree": 4}, "mean_difference": 0.71, "mean_absolute_difference_as_percent_of_the_mean_size": 162.6, "mean_absolute_difference_in_changes_between_members_as_percent_of_their_mean_size": 81.2}}}]}